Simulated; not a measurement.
{"formula": "CeAu2Si2", "space_group": "I4/mmm", "property": "Bader charges", "method": {"name": "r²SCAN, with Bader's analysis of the density", "program": "our DFT code", "known_error": "In our tests on over 100 crystals, our DFT code's and VASP's mean charges of an element differed by 0.01 e in the median, and by about 0.3 e at most, in perchlorates, where our DFT code's match a calculation with all the electrons."}, "notes": ["A Bader charge is not an oxidation state: in a salt it's usually smaller, and in an alloy it also counts how the atoms share the space.", "Our own script averages the atoms' charges, and gives any maximum of the density on a bond between two like atoms of a non-metal or metalloid to those atoms.", "Electrons between the atoms, as in an electride, count as an atom's unless the density has a maximum there.", "The values leave out spin–orbit coupling.", "The remaining notes are on the crystal's structure and ground state.", "A real form can lie above another if it is made at high pressure or temperature. DFT can also misrank two forms, as r²SCAN puts rutile above anatase, and hcp Co above bcc.", "r²SCAN leaves the 4f electron of trivalent Ce at the Fermi level, which can make an insulator a metal. A partly filled 4f shell has several states in r²SCAN, and a calculation can end in one that is up to 0.1 eV per atom above the lowest.", "r²SCAN can give a metal moments that are too large, or that the real one lacks, and can choose the wrong order."], "caution": "The crystal's structure or ground state is in some doubt; see the notes after the results.", "structure": {"cell": {"a": 4.334, "c": 10.183}, "sites": [["Ce", "2a", 0, 0, 0], ["Au", "4d", 0, 0.5, 0.25], ["Si", "4e", 0, 0, 0.3855]], "relaxed_in": "r²SCAN", "starting_structure": "a measured one from the Crystallography Open Database"}, "values": {"mean_charges_e": {"Ce": 1.59, "Au": -0.89, "Si": 0.09}, "mean_basin_volumes_Å3": {"Ce": 20.4, "Au": 21.8, "Si": 15.8}}, "ground_state": {"method": "r²SCAN", "program": "our DFT code", "energy_above_hull_meV_per_atom": 15, "magnetic_order": "antiferromagnetic", "kind_of_order_is_decided_in_this_method": false}, "notes_on_the_results": {"notes": ["The remaining notes are on the crystal's structure and ground state.", "The crystal lies 15 meV per atom above another structure of this formula, one from the Materials Project in space group I4/mmm, which starts out like this one and relaxes to a lower minimum.", "In its magnetic order, a distortion strains the crystal by up to 0.4%, which is averaged out in the structure that is given."]}, "run_times": {"this_property": ["Our DFT code, r²SCAN single point with Bader charges (10 atoms, 480 k-points, spin-polarised): 80 s on 16 vCPUs (AMD EPYC)."]}}